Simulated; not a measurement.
{"formula": "La2CoPtO6", "space_group": "P2_1/c", "property": "refractive index and optical absorption", "method": {"name": "r²SCAN+U by independent particles, moved to HSE06's gap, without excitons, local fields, phonons or spin–orbit coupling", "program": "dft", "known_error": "We have no test on magnets, and in our tests on 54 other crystals with direct gaps over 1.2 eV, it missed the refractive index measured below the gap by 3% on average."}, "notes": ["In a magnet one shift for all transitions is crude, and those within an ion's own shell, which colour many such crystals, are missing. If p, d or f levels of Pt form a band edge, spin–orbit coupling mixes them, which can brighten a weak or forbidden transition, though not one that parity forbids. r²SCAN+U misplaces the f levels of La, so the transitions from or to them are unreliable.", "The onsets share the error of HSE06's gap. In our tests on 44 magnetic insulators of 3d metals, HSE06 missed the measured gap, mostly an edge of absorption, by 0.7 eV on average, and was usually too wide.", "The remaining notes are on the crystal's structure and ground state.", "In our tests on oxides, the gap in r²SCAN with a U missed measured ones by 0.5 eV on average, and was about as often too wide as too narrow.", "r²SCAN+U can choose the wrong magnetic order, or give one to a crystal that really has none."], "structure": {"cell": {"a": 5.576, "b": 5.719, "c": 9.688, "beta": 125.13}, "sites": [["La", "4e", 0.2385, 0.0482, 0.7501], ["Co", "2a", 0, 0, 0], ["Pt", "2d", 0.5, 0, 0.5], ["O", "4e", 0.1611, 0.2022, 0.4543], ["O", "4e", 0.251, 0.7105, 0.4518], ["O", "4e", 0.3403, 0.024, 0.2521]], "relaxed_in": "r²SCAN+U (U = 2.3 eV on Co)", "starting_structure": "a calculated one from the Open Quantum Materials Database"}, "values": {"refractive_index_at_long_wavelengths": 2.35, "electronic_permittivity": 5.5, "refractive_index_at_589_nm": 2.45, "refractive_index_at_589_nm_by_polarisation": {"at 17° from c": 2.44, "at 52° from a": 2.45, "along b": 2.46}, "birefringence_at_long_wavelengths": 0.017, "birefringence_at_589_nm": 0.021, "abbe_number": 16, "onset_of_direct_absorption_at_1_per_μm_eV": 3.57, "onset_above_band_gap_eV": 0.3, "onset_of_direct_absorption_at_10_per_μm_eV": 3.77, "direct_absorption_at_589_nm_per_μm": 0, "efficiency_of_an_ideal_solar_cell_0.5_μm_thick_by_direct_absorption_percent": 1.0}, "ground_state": {"method": "r²SCAN+U", "program": "dft", "energy_above_hull_meV_per_atom": 0, "magnetic_order": "antiferromagnetic"}, "notes_on_the_results": {"notes": ["Every transition is moved up by 1.05 eV, which makes the least direct gap 3.31 eV, as in HSE06. The band gap in HSE06 is 3.27 eV, and without phonons nothing is absorbed between the two.", "The transition across r²SCAN+U's least direct gap is forbidden or nearly so: its Kane energy 2|p|²/m is under 0.01 eV. The first transition at that point whose mean Kane energy is 1 eV or more lies 1.11 eV higher.", "The polarisations' onsets lie close together: their spread, from where one reaches 1 per μm to where all do, is 0.07 eV.", "Up to 10 eV, the mean ε₂, smoothed, has peaks of 5.0 at 4.9 eV, 5.1 at 6.0 eV and 6.1 at 8.4 eV."]}, "run_times": {"this_property": ["HSE06 single point with band energies (40 atoms, 18 k-points, bands at 2 k-points, spin-polarised): 2.7 min on 32 vCPUs (AMD EPYC).", "r²SCAN+U single point with independent-particle optics, 2 runs (40 atoms, 80 k-points, spin-polarised): 1.9 min (1 k-point for the optics, 191 empty bands) and 74 min (248 empty bands) on 16 vCPUs (AMD EPYC).", "Together these used 22 vCPU-hours."]}}